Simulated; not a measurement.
{"formula": "ZnInON", "space_group": "Pca2_1", "property": "band gap", "method": {"name": "HSE06, without phonons or spin–orbit coupling, but for the values that name the coupling", "program": "dft", "known_error": "In our tests on 150 semiconductors to which it gave 1 to 4 eV, HSE06 missed the measured gap by 0.3 eV on average, and was up to about 1 eV too narrow in ionic ones."}, "structure": {"cell": {"a": 5.875, "b": 6.817, "c": 5.464}, "sites": [["Zn", "4a", 0.0842, 0.1222, 0], ["In", "4a", 0.0801, 0.6324, 0.0019], ["O", "4a", 0.0925, 0.1096, 0.6263], ["N", "4a", 0.0721, 0.6387, 0.6116]], "relaxed_in": "r²SCAN", "starting_structure": "a calculated one from the Open Quantum Materials Database"}, "values": {"band_gap_eV": 1.34, "gap_type": "direct", "valence_top_at": "Γ", "conduction_bottom_at": "Γ", "least_direct_gap_eV": 1.34, "band_gap_with_spin_orbit_eV": 1.33}, "ground_state": {"method": "r²SCAN", "program": "dft", "energy_above_hull_meV_per_atom": 33, "band_gap_eV": 0.52, "magnetic_order": "none"}, "notes_on_the_results": {"notes": ["The gap with spin–orbit coupling is HSE06's, less the 0.01 eV that the coupling takes from the gap in r²SCAN on this structure."]}, "run_times": {"this_property": ["HSE06 single point (16 atoms, 90 k-points): 31 s on 16 vCPUs (AMD EPYC).", "r²SCAN+SOC single point with band energies (16 atoms, 72 k-points, with a search for the band edges over many further k-points): 65 s on 16 vCPUs (AMD EPYC).", "Together these used 26 vCPU-minutes.", "Of these, the runs added for a study of the band edges with spin–orbit coupling (methods run: r²SCAN+SOC) used 17 vCPU-minutes.", "A calculation may also rest on runs that weren't added for it."]}}